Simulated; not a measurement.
{"formula": "TmTiO3Cl", "space_group": "C2/m", "property": "relaxed structure and formation energy", "method": {"name": "r²SCAN", "program": "our DFT code", "known_error": "On compounds of trivalent lanthanides with 4f in the core in our tests, it missed measured volumes by 1.5% and five formation enthalpies by 0.1 eV per atom on average. Its competing phases and elements may have used any of our builds. Put on one zero, their energies agreed within 0.13 meV per atom in nine of ten, but about one magnetic run in fifty ended in another state."}, "notes": ["A learned potential took the relaxation's first steps, and DFT finished it. No distortion of lower symmetry was looked for, except any that an order of spins or orbitals brings, so the crystal may be unstable against one.", "The hull is built from a list of measured and predicted phases of these elements, in the same method. Most of those were relaxed by a learned potential and then loosely by DFT, which in a few left the potential's cell as it was.", "A label such as O1 counts that element's sites, in the structure's order.", "Our list of phases has no other structure of this formula, so none was compared.", "The relaxed crystal is itself among the listed phases, one from the Materials Project.", "Tm is calculated as trivalent, with its 4f electrons held in the core, so their moment and levels are left out. Its PAW file is pslibrary's, regenerated with an added f projector that was set by agreement with VASP.", "Holding 4f in the core leaves false steps in formation energy from one lanthanide to the next. In our tests against measurement, and relative to La₂O₃, the sesquioxides in plain r²SCAN are bound too weakly by 0.4 eV for each Pr, 0.25 for Nd and 0.1 for Sm, and too strongly by up to 0.1 for Tb to Er and 0.2 for Tm. Gd's and Lu's, with 4f in the valence, are 0.15 and 0.2 too weak on that scale. The steps are smaller in alloys. The energy above the hull mostly cancels these steps. A frozen 4f shell overstates the lanthanides' contraction. In our r²SCAN tests against measured cells, insulators' volumes were typically 2% too large with Pr or Nd and 1 to 2% too small with Dy to Tm, against 0.5% too large with Y, La or Lu. Tm's empty 4f level may really lie below the conduction band, and narrow the gap.", "The gap in r²SCAN is usually too narrow, unless a real 4f level lies inside it."], "structure": {"cell": {"a": 9.768, "b": 3.846, "c": 9.646, "beta": 106.69}, "sites": [["Tm", "4i", 0.2241, 0, 0.204], ["Ti", "4i", 0.3822, 0, 0.5726], ["O", "4i", 0.1688, 0, 0.4328], ["O", "4i", 0.3485, 0, 0.7529], ["O", "4i", 0.4217, 0, 0.3736], ["Cl", "4i", 0.1136, 0, 0.9053]], "relaxed_in": "r²SCAN", "before_relaxation": {"source": "a calculated one from the Materials Project", "space_group": "C2/m", "cell": {"a": 9.838, "b": 3.888, "c": 9.748, "beta": 106.89}, "sites": [["Tm", "4i", 0.2233, 0, 0.2046], ["Ti", "4i", 0.3824, 0, 0.5732], ["O", "4i", 0.1676, 0, 0.432], ["O", "4i", 0.3479, 0, 0.7527], ["O", "4i", 0.4214, 0, 0.3731], ["Cl", "4i", 0.1159, 0, 0.9073]]}}, "values": {"formation_energy_eV_per_atom": -3.438, "energy_above_hull_meV_per_atom": 0, "band_gap_eV": 3.67, "gap_is_direct": false, "least_direct_gap_eV": 3.7, "density_g_per_cm3": 5.75, "volume_Å3_per_atom": 14.46, "magnetic_order_without_4f_moments": "none", "dimensions_of_bonding": 3, "is_polar": false, "nearest_neighbours_Å": {"Ti–O": 1.84, "Tm–O": 2.13, "Tm–Cl": 2.77}, "neighbours": {"Tm": "4 O (2 at 2.13, 1 at 2.14 and 1 at 2.42 Å) and 4 Cl (1 at 2.77, 2 at 2.88 and 1 at 3.16 Å) [distorted TmO₄Cl₄ triangular dodecahedron]", "Ti": "6 O at 1.84 to 2.13 Å [TiO₆ octahedron, uneven bonds, angles 78 to 104°]", "O1": "3 Ti (2 at 1.98 and 1 at 2.13 Å) and 1 Tm at 2.42 Å", "O2": "1 Ti at 1.86 Å and 2 Tm at 2.13 Å", "O3": "2 Ti at 1.84 and 2.06 Å and 1 Tm at 2.14 Å", "Cl": "4 Tm (1 at 2.77, 2 at 2.88 and 1 at 3.16 Å)"}, "shortest_distances_of_other_pairs_Å": {"Ti–Ti": 3.02, "Tm–Ti": 3.27, "Tm–Tm": 3.85}, "lowest_mixture_of_other_formulas": [{"formula": "TiO2", "space_group": "I4_1/amd", "share_of_atoms": 0.5, "formation_energy_eV_per_atom": -3.326, "structure_is_from": "the Materials Project"}, {"formula": "TmOCl", "space_group": "R-3m", "share_of_atoms": 0.5, "formation_energy_eV_per_atom": -3.519, "structure_is_from": "the Materials Project"}], "energy_above_that_mixture_meV_per_atom": -16}, "notes_on_the_results": {"notes": ["Through its 4 O and 4 Cl, Tm shares edges with 5 Tm and 3 Ti, and corners with 4 Tm and 1 Ti. Through its 6 O, Ti shares edges with 3 Tm and 3 Ti, and corners with 1 Tm and 2 Ti (Ti–O–Ti 152°).", "The formation energy is relative to hcp Tm (taken without spin, though weak 5d moments would lower that metal by about 25 meV per atom in r²SCAN with 4f frozen), ω-Ti (lower in r²SCAN than its usual form), O₂ molecules and Cl₂ molecules.", "The TiO₂ in the mixture lies 14 meV per atom below its usual form, which is in space group P4_2/mnm (COD 9001681).", "No moments survive from a start with parallel spins.", "The band gap is indirect, from a point near k = (0.5, 0, −0.58) to the zone-boundary point k = (1, 0, 0). The least direct gap lies at a point near k = (0.5, 0, −0.58). Here k is in the reciprocal axes of the conventional cell."]}, "run_times": {"relaxation_and_ground_state": ["The learned potential PET-OMat, first guess at the structure, which DFT may not use (12 atoms): 7 s on 4 vCPUs (Intel Xeon).", "Our DFT code, r²SCAN single point, 2 runs (12 atoms): 9 s (48 k-points, spin-polarised) and 21 s (240 k-points) on 4 vCPUs (Intel Xeon).", "Our DFT code, r²SCAN relaxation (12 atoms, 48 k-points, 7 steps): 18 s on 4 vCPUs (Intel Xeon).", "Our DFT code, r²SCAN single point with band energies (12 atoms, 48 k-points, bands at 113 k-points): 5 s on 16 vCPUs (Intel Xeon).", "Our DFT code, r²SCAN single point with band energies (12 atoms, 48 k-points, bands at 37 k-points): 12 s on 4 vCPUs (Intel Xeon).", "Together these used 5.8 vCPU-minutes."]}}